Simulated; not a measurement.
{"formula": "La2Ag4Zn3Al", "space_group": "P-4m2", "property": "Bader charges", "method": {"name": "r²SCAN, with Bader's analysis of the density", "program": "our DFT code", "known_error": "In our tests on over 100 crystals, our DFT code's and VASP's mean charges of an element differed by 0.01 e in the median, and by about 0.3 e at most, in perchlorates, where our DFT code's match a calculation with all the electrons."}, "notes": ["Sites are numbered by element in the order of the structure's list, and are given only where an element's atoms differ by 0.05 e or more.", "A Bader charge is not an oxidation state: in a salt it's usually smaller, and in an alloy it also counts how the atoms share the space.", "Our own script averages the atoms' charges, and gives any maximum of the density on a bond between two like atoms of a non-metal or metalloid to those atoms.", "Electrons between the atoms, as in an electride, count as an atom's unless the density has a maximum there."], "structure": {"cell": {"a": 4.407, "c": 10.854}, "sites": [["La", "2g", 0, 0.5, 0.2547], ["Ag", "1a", 0, 0, 0], ["Ag", "1b", 0.5, 0.5, 0], ["Ag", "2g", 0, 0.5, 0.6302], ["Zn", "1c", 0.5, 0.5, 0.5], ["Zn", "2g", 0, 0.5, 0.8668], ["Al", "1d", 0, 0, 0.5]], "relaxed_in": "r²SCAN", "starting_structure": "a calculated one from the Alexandria database"}, "values": {"mean_charges_e": {"La": 1.56, "Ag": -0.93, "Zn": -0.1, "Al": 0.91}, "charges_of_unlike_sites_e": {"Ag1": -0.54, "Ag2": -0.54, "Ag3": -1.33, "Zn1": -0.06, "Zn2": -0.12}, "mean_basin_volumes_Å3": {"La": 23.8, "Ag": 24.3, "Zn": 17.4, "Al": 13.7}}, "ground_state": {"method": "r²SCAN", "program": "our DFT code", "energy_above_hull_meV_per_atom": 61, "magnetic_order": "none"}, "run_times": {"this_property": ["Our DFT code, r²SCAN single point with Bader charges (10 atoms, 432 k-points): 44 s on 4 vCPUs (AMD EPYC)."]}}